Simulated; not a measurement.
{"formula": "CuNi2Br6", "space_group": "P-1", "property": "band gap", "method": {"name": "HSE06, without phonons or spin–orbit coupling", "program": "dft", "known_error": "In our tests on 44 magnetic insulators of 3d metals, HSE06 missed the measured gap, mostly an edge of absorption, by 0.7 eV on average, and was usually too wide."}, "notes": ["Whether the gap is direct is judged in the zone of the magnetic cell, which is 4 times as large as the crystal's primitive cell and folds its bands.", "HSE06 can hold up moments and open a false gap in a compound that is really a metal, as many with one d electron or a mixed valence are.", "The remaining notes are on the crystal's structure and ground state.", "r²SCAN binds monovalent Cu in halides too weakly against divalent Cu and the metal, by 0.3 to 0.5 eV for each Cu atom in our tests against measurement. So it makes the real CuCl, CuBr and CuI unstable, and halides with less Cu too stable.", "r²SCAN+U+rVV10 can choose the wrong magnetic order, or give one to a crystal that really has none."], "structure": {"cell": {"a": 3.696, "b": 7.167, "c": 8.705, "alpha": 73.74, "beta": 89.67, "gamma": 77.55}, "sites": [["Cu", "1a", 0, 0, 0], ["Ni", "2i", 0.3195, 0.3368, 0.6684], ["Br", "2i", 0.0603, 0.9271, 0.2996], ["Br", "2i", 0.2986, 0.4002, 0.3663], ["Br", "2i", 0.3132, 0.2717, 0.9678]], "relaxed_in": "r²SCAN+U+rVV10 (U = 2.4 eV on Ni)", "starting_structure": "a calculated one from the Alexandria database"}, "values": {"band_gap_eV": 1.93, "gap_type": "direct", "least_direct_gap_eV": 1.93, "sizes_of_the_largest_moments_within_atomic_spheres_μB": {"Ni": 1.64, "Cu": 0.58, "Br": 0.16}}, "ground_state": {"method": "r²SCAN+U+rVV10", "program": "dft", "energy_above_hull_meV_per_atom": 16, "band_gap_eV": 0.52, "magnetic_order": "antiferromagnetic", "kind_of_order_is_decided_in_this_method": false}, "notes_on_the_results": {"notes": ["The remaining notes are on the crystal's structure and ground state.", "The crystal's relaxation began in space group C2/m with 9 atoms in the primitive cell, and didn't keep that symmetry."]}, "run_times": {"this_property": ["HSE06 single point with band energies (36 atoms, 8 k-points, bands at 4 k-points, spin-polarised): 1.9 min on 32 vCPUs (Intel Xeon)."]}}